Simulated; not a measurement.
{"material": "amorphous MgAl₂O₄", "defect": "Cr in place of Mg", "method": "These results are calculated by density functional theory, in the hybrid HSE06 unless a key names another functional. The film is modelled by 6 periodic cells, with no surface, which were chosen from 8 for a low energy and a wide gap. First the learned potential PET-MAD-S 1.6 quenched them from the melt at about 60 K/ps, with springs to keep hot anions from pairing. r²SCAN then aged each by keeping whichever of over 100 local disturbances lowered it, and r²SCAN+rVV10 relaxed it to zero stress. Plain r²SCAN then relaxed its atoms once more. Each site is a random Mg atom of a cell. The film only relaxes about the defect, and isn't melted or annealed with it, so an impurity that was there during growth may be bonded otherwise. Our plane-wave PAW DFT code relaxed each charge at fixed volume and spin, first in r²SCAN (500 eV) from distorted starts and from the neighbouring charges' structures, and then in HSE06 (450 eV) from the best of those, at the k-point (¼, ¼, ¼), with Γ too for the band edges. Spin–orbit coupling and zero-point motion are left out. Charged cells have Kumagai and Oba's correction, and vertical levels that of Gake et al., both in our own code, with the film's dielectric constants from perturbation theory in r²SCAN, at Γ in one to three of its cells.", "known_error": "In our tests, mostly on vacancies, H and main-group guests in oxides and nitrides, a site's thermodynamic level in HSE06 moved by 0.05 eV in VASP at the same structures (root mean square), by 0.2 in a cell four times as large, and by 0.2 with 60% more starts, which moved a mean of six sites by 0.1. Most hardly moved, and a few by 1 eV or more. Those starts moved HSE06's vertical levels by 0.4 eV, and formation energies in both HSE06 and r²SCAN by 0.2, apart from two sites in Si₃N₄. Where we compared them, HSE06's gaps of such cells lay from about 1.5 eV under measured ones (SiO₂ and AlN) to about 1 over (Nb₂O₅), so whether a level near an edge is in a real film's gap isn't settled.", "check_against_measurements": "In HSE06, eleven vertical levels in amorphous oxides were 0.9 eV from measured absorption, photoemission and detrapping energies (root mean square), which misses our bar of 0.6, though an absorption also has the attraction that these leave out. The error in a change was 1.2 eV, against 2.1 for predicting none. HSE06's thermodynamic levels in two silicate glasses failed against redox potentials in melts: under 80% of pairs were in order, and changes were worse than predicting none. A melt compensates each charge and these cells don't, and the errors follow the defect's charge, by about 1 eV for each unit.", "definitions": "A level is the Fermi level at which two relaxed charges are equal in energy, whatever barrier lies between them. A vertical level keeps the atoms of its first charge, and has no attraction between electron and hole. Each method's edges are its own highest filled and lowest empty levels of the same cell with nothing added. They can be tail states, and they and the film's own traps can lie on the miscoordinated atoms that a fast quench leaves. U is the level at which a charge gains an electron less that at which it loses one. It is given only at sites where every carrier is on or beside the defect, and the spin on the Cr changes in both steps with no bond between anions made or broken, so its mean needn't be the difference of the mean levels. A carrier counts as spread if under about half of it lies in a sphere of 15 atoms' volume. So small a cell can't hold a shallow, hydrogen-like state. A state with no unpaired electron is spin-restricted. Each method has its own state of each charge, which is the lowest that it found, except that one with a spread carrier has to be 0.7 eV lower to count, and one with a carrier trapped elsewhere 0.5 eV. Charges that weren't tried can be lower, as the film itself can trap further carriers. A bond is any contact within 0.45 Å of the covalent radii's sum that no third atom bridges at over 80°. Formation energies have the Fermi level at the method's own valence edge, and exchange atoms with bcc Cr and hcp Mg. They leave out what the glass itself gained, where undoing the defect shows a gain. If the Cr held all the change, its formal valence would be the charge plus 2. An atom's spin or share is that in its Voronoi cell.", "charges_tried": ["+3", "+2", "+1", "0", "−1"], "charges_left_out_as_too_large_for_the_cell": ["+4"], "site": "5 of 6", "place_angstrom": [2.93, 4.34, 5.94], "bonds_of_the_Mg_that_was_there_in_r2scan": "O at 2.00, O at 2.08, O at 2.12, O at 2.13, O at 2.19 Å", "the_host_cells_atoms_by_number_of_bonds_in_r2scan": {"Al": {"4": 20, "5": 8, "6": 2}, "Mg": {"4": 2, "5": 10, "6": 3}, "O": {"2": 1, "3": 31, "4": 27, "5": 1}}, "structure_before_relaxing_made_from_the_r2scan_host": {"lattice_angstrom": [[10.273, 0.013, -0.194], [0.013, 10.474, -0.125], [-0.193, -0.126, 10.671]], "positions_angstrom": {"Al1": [0.0, 4.63, 5.77], "Al2": [-0.74, 8.29, 9.81], "Al3": [2.14, 2.19, 1.51], "Al4": [6.26, 0.18, 3.02], "Al5": [10.37, 5.87, 7.88], "Al6": [6.32, 7.61, 3.11], "Al7": [8.72, 0.2, 7.76], "Al8": [4.37, 4.16, 2.86], "Al9": [6.76, 8.3, 8.39], "Al10": [1.55, 3.83, 8.98], "Al11": [5.76, 2.62, 5.35], "Al12": [2.84, 1.79, 7.32], "Al13": [0.47, 4.34, 3.22], "Al14": [10.03, 9.59, 5.13], "Al15": [5.67, 7.75, 0.19], "Al16": [7.42, 4.69, 3.81], "Al17": [0.39, 2.0, 6.72], "Al18": [4.22, 7.07, 7.0], "Al19": [1.99, 5.23, 0.73], "Al20": [8.89, 7.08, 4.88], "Al21": [1.87, 9.85, 3.3], "Al22": [3.37, 7.09, 2.07], "Al23": [8.21, 9.26, 1.19], "Al24": [4.04, 2.25, 9.88], "Al25": [7.39, 5.6, 9.56], "Al26": [3.21, 9.49, 5.88], "Al27": [6.65, 3.67, 0.79], "Al28": [2.37, 7.4, 9.91], "Al29": [8.36, 1.2, 10.35], "Al30": [5.61, 0.79, 7.33], "Mg31": [6.28, 5.41, 6.61], "Mg32": [3.41, 10.07, 0.82], "Mg33": [1.05, 0.64, 9.88], "Mg34": [7.96, 3.09, 7.39], "Mg35": [3.9, 9.6, 8.66], "Mg36": [5.98, 0.21, 10.63], "Mg37": [9.9, 3.89, 0.16], "Mg38": [1.71, 7.2, 4.77], "Mg39": [6.58, 9.02, 5.76], "Mg40": [1.33, 8.95, 7.93], "Mg41": [3.59, 1.8, 4.21], "Mg42": [4.37, 4.91, 9.1], "Mg43": [9.98, 1.05, 2.37], "Mg44": [0.39, 7.25, 2.09], "O45": [5.7, 1.5, 4.0], "O46": [10.15, 7.26, 3.76], "O47": [1.33, 4.84, 7.26], "O48": [9.46, 6.09, 6.3], "O49": [1.82, 7.02, 0.8], "O50": [4.99, 0.96, 9.04], "O51": [2.54, 5.44, 9.72], "O52": [7.84, 9.97, 10.31], "O53": [6.24, 9.16, 3.88], "O54": [4.87, 9.74, 6.64], "O55": [8.09, 7.31, 9.12], "O56": [8.47, 1.66, 8.68], "O57": [9.7, 8.46, 0.71], "O58": [0.56, 7.33, 8.94], "O59": [0.38, 5.21, 1.72], "O60": [7.21, 9.8, 7.57], "O61": [4.3, 3.75, 4.61], "O62": [-0.16, 4.63, 9.3], "O63": [9.19, 4.47, 3.9], "O64": [2.23, 8.13, 3.03], "O65": [3.18, 5.26, 2.06], "O66": [3.04, 1.4, 0.02], "O67": [9.75, 0.51, 6.35], "O68": [9.53, 3.25, 6.27], "O69": [-0.35, 9.75, 8.82], "O70": [7.2, 2.04, 0.5], "O71": [3.58, 2.65, 2.39], "O72": [1.2, 8.77, 5.97], "O73": [5.58, 8.85, 9.58], "O74": [4.86, 6.79, 2.92], "O75": [3.26, 3.12, 8.54], "O76": [2.59, 0.02, 7.49], "O77": [5.27, 10.39, 1.46], "O78": [1.7, 3.54, 0.2], "O79": [7.38, 6.5, 4.08], "O80": [0.81, 2.7, 2.74], "O81": [6.86, 1.73, 6.55], "O82": [6.26, 4.2, 2.49], "O83": [1.39, 5.01, 4.65], "O84": [1.92, 0.38, 2.01], "O85": [6.06, 7.38, 7.02], "O86": [0.24, 10.21, 3.8], "O87": [3.47, 7.71, 5.59], "O88": [10.11, 1.62, 0.37], "O89": [4.01, 7.94, 0.6], "O90": [4.95, 3.56, 10.54], "O91": [1.08, 2.06, 8.36], "O92": [7.18, 4.68, 8.12], "O93": [6.96, 7.98, 1.43], "O94": [2.16, 9.3, 9.86], "O95": [4.42, 1.91, 6.47], "O96": [6.82, 4.07, 5.32], "O97": [4.34, 5.33, 7.08], "O98": [3.04, -0.04, 4.55], "O99": [5.75, 6.18, 9.93], "O100": [3.27, 7.72, 8.31], "O101": [1.92, 2.39, 5.91], "O102": [8.03, 0.1, 2.45], "O103": [8.56, 8.67, 5.49], "O104": [8.01, 4.65, 0.22], "Cr105": [2.93, 4.34, 5.94]}}, "gap_in_hse06_ev": 5.15, "gap_in_r2scan_ev": 4.05, "levels": [{"charges": "+3/+2", "above_valence_edge_in_hse06_ev": 0.64, "below_conduction_edge_in_hse06_ev": 4.5, "above_valence_edge_in_r2scan_ev": -0.57}, {"charges": "+2/+1", "above_valence_edge_in_hse06_ev": 0.88, "below_conduction_edge_in_hse06_ev": 4.27, "above_valence_edge_in_r2scan_ev": 0.45}, {"charges": "+1/0", "above_valence_edge_in_hse06_ev": 2.4, "below_conduction_edge_in_hse06_ev": 2.75, "above_valence_edge_in_r2scan_ev": 1.83}, {"charges": "0/−1", "above_valence_edge_in_hse06_ev": 5.43, "below_conduction_edge_in_hse06_ev": -0.28, "above_valence_edge_in_r2scan_ev": 4.43, "notes_on_hse06": ["Here it lies above the conduction edge, so charge −1 is at best metastable."]}], "vertical_levels": [{"from_charge": "+3", "to_charge": "+2", "above_valence_edge_in_hse06_ev": 3.55, "below_conduction_edge_in_hse06_ev": 1.6}, {"from_charge": "+2", "to_charge": "+1", "above_valence_edge_in_hse06_ev": 2.32, "below_conduction_edge_in_hse06_ev": 2.82}, {"from_charge": "+1", "to_charge": "+2", "above_valence_edge_in_hse06_ev": -0.9, "below_conduction_edge_in_hse06_ev": 6.05, "notes_on_hse06": ["Here it lies within the valence band."]}, {"from_charge": "+1", "to_charge": "0", "above_valence_edge_in_hse06_ev": 4.08, "below_conduction_edge_in_hse06_ev": 1.07}, {"from_charge": "0", "to_charge": "+1", "above_valence_edge_in_hse06_ev": 0.68, "below_conduction_edge_in_hse06_ev": 4.46}, {"from_charge": "−1", "to_charge": "0", "above_valence_edge_in_hse06_ev": 3.65, "below_conduction_edge_in_hse06_ev": 1.49}], "u_by_charge_in_hse06_ev": {"+1": 1.52, "0": 3.03}, "states_in_hse06": [{"charge": "+3", "unpaired_electrons": 3, "carriers": "on or beside the defect", "lowest_of_the_charges_tried_at_fermi_levels": "below 0.64 eV", "formation_energy_in_r2scan_ev": 0.61, "correction_included_in_hse06_ev": 1.78, "bonds_of_the_added_Cr": "O at 1.94, O at 1.94, O at 1.98, O at 1.98, O at 2.02 Å", "new_bonds_between_anions": ["O61–O71 at 1.48 Å"], "atoms_with_most_spin": [{"atom": "Cr105", "spin": 2.82}], "other_minima": [{"uncorrected_energy_over_this_in_hse06_ev": 0.62, "unpaired_electrons": 1}], "unpaired_electrons_tried_in_either_method": [1, 3], "starts": {"HSE06": 2, "r²SCAN": 19}, "largest_force_ev_per_angstrom": 0.025, "relaxed_positions_of_atoms_that_moved_over_0.15_angstrom": {"Al1": [-0.12, 4.62, 5.69], "Al3": [1.63, 2.02, 1.28], "Al4": [6.43, 0.06, 3.1], "Al7": [8.64, 0.33, 7.68], "Al8": [4.6, 4.78, 2.84], "Al11": [6.11, 2.33, 5.55], "Al12": [3.06, 1.82, 7.26], "Al21": [1.97, 9.94, 3.4], "Al23": [8.26, 9.11, 1.19], "Al25": [7.24, 5.64, 9.52], "Al28": [2.2, 7.37, 9.75], "Al29": [8.61, 1.07, 10.46], "Al30": [5.77, 0.68, 7.53], "Mg33": [1.11, 0.54, 9.66], "Mg34": [8.2, 3.19, 7.72], "Mg36": [6.08, 0.3, 10.78], "Mg37": [9.79, 4.25, 0.1], "Mg41": [4.06, 1.26, 3.41], "Mg43": [9.73, 1.08, 2.54], "O45": [5.97, 1.39, 4.11], "O50": [5.03, 0.91, 9.19], "O56": [8.64, 1.67, 8.85], "O57": [9.7, 8.33, 0.63], "O61": [4.09, 4.02, 4.47], "O62": [-0.28, 4.59, 9.12], "O65": [3.25, 5.33, 1.87], "O70": [7.57, 2.09, 0.69], "O71": [3.73, 3.2, 3.3], "O74": [4.85, 6.58, 3.05], "O77": [5.25, 10.76, 1.65], "O78": [1.5, 3.56, 0.18], "O80": [0.6, 2.7, 2.63], "O81": [7.17, 1.57, 6.79], "O84": [2.37, 0.63, 2.28], "O88": [10.41, 1.13, 0.47], "O89": [4.18, 8.2, 0.93], "O90": [5.01, 3.43, 10.65], "O92": [7.02, 4.63, 8.15], "O95": [4.72, 1.93, 6.62], "O97": [4.21, 5.26, 6.92], "O98": [3.2, -0.02, 4.62], "O99": [5.6, 6.18, 9.93], "O101": [2.03, 2.54, 5.99], "O102": [8.09, -0.09, 2.51], "Cr105": [2.74, 4.34, 5.89]}}, {"charge": "+2", "unpaired_electrons": 2, "carriers": "on or beside the defect", "lowest_of_the_charges_tried_at_fermi_levels": "above 0.64 eV and below 0.88 eV", "formation_energy_in_r2scan_ev": 0.04, "correction_included_in_hse06_ev": 0.96, "bonds_of_the_added_Cr": "O at 1.67, O at 1.91, O at 1.92, O at 2.00, O at 2.07 Å", "atoms_with_most_spin": [{"atom": "Cr105", "spin": 2.02}], "other_minima": [{"uncorrected_energy_over_this_in_hse06_ev": 0.42, "unpaired_electrons": 4, "carriers": "some trapped elsewhere in the film"}, {"uncorrected_energy_over_this_in_hse06_ev": 1.62, "unpaired_electrons": 4}, {"uncorrected_energy_over_this_in_hse06_ev": 2.83, "unpaired_electrons": 2}], "unpaired_electrons_tried_in_either_method": [0, 2, 4], "starts": {"HSE06": 4, "r²SCAN": 21}, "largest_force_ev_per_angstrom": 0.011, "relaxed_positions_of_atoms_that_moved_over_0.15_angstrom": {"Al3": [2.24, 2.33, 1.55], "Al4": [6.45, -0.03, 3.08], "Al6": [6.27, 7.43, 3.1], "Al8": [4.38, 4.51, 2.78], "Al11": [6.12, 2.27, 5.46], "Al12": [3.14, 1.84, 7.25], "Al30": [5.8, 0.65, 7.49], "Mg31": [6.15, 5.28, 6.56], "Mg34": [8.1, 3.09, 7.58], "Mg41": [4.11, 1.21, 3.26], "O45": [5.95, 1.35, 4.03], "O53": [6.18, 8.96, 3.89], "O61": [3.95, 4.24, 4.59], "O65": [2.95, 5.33, 2.07], "O71": [3.74, 2.88, 2.36], "O74": [4.85, 6.49, 2.85], "O77": [5.2, 10.51, 1.67], "O81": [7.18, 1.47, 6.66], "O84": [2.25, 0.53, 2.19], "O95": [4.76, 1.94, 6.58], "O96": [6.7, 3.92, 5.26], "O97": [4.13, 5.3, 6.98], "O98": [3.21, 0.0, 4.57], "O101": [2.06, 2.61, 6.04], "O102": [8.12, -0.09, 2.5], "Cr105": [2.82, 4.35, 5.81]}}, {"charge": "+1", "unpaired_electrons": 3, "carriers": "on or beside the defect", "lowest_of_the_charges_tried_at_fermi_levels": "above 0.88 eV and below 2.40 eV", "formation_energy_in_r2scan_ev": 0.49, "correction_included_in_hse06_ev": 0.31, "bonds_of_the_added_Cr": "O at 1.94, O at 1.98, O at 2.00, O at 2.02, O at 2.04 Å", "atoms_with_most_spin": [{"atom": "Cr105", "spin": 2.84}], "unpaired_electrons_tried_in_either_method": [1, 3], "starts": {"HSE06": 1, "r²SCAN": 13}, "largest_force_ev_per_angstrom": 0.027, "relaxed_positions_of_atoms_that_moved_over_0.15_angstrom": {"Mg41": [3.7, 1.78, 4.07]}}, {"charge": "0", "unpaired_electrons": 4, "carriers": "on or beside the defect", "lowest_of_the_charges_tried_at_fermi_levels": "above 2.40 eV", "formation_energy_in_r2scan_ev": 2.32, "bonds_of_the_added_Cr": "O at 2.01, O at 2.05, O at 2.08, O at 2.11 Å", "atoms_with_most_spin": [{"atom": "Cr105", "spin": 3.72}], "unpaired_electrons_tried_in_either_method": [0, 2, 4], "starts": {"HSE06": 1, "r²SCAN": 13}, "largest_force_ev_per_angstrom": 0.014, "relaxed_positions_of_atoms_that_moved_over_0.15_angstrom": {"Mg41": [3.48, 1.84, 4.32], "O101": [1.86, 2.27, 5.85], "Cr105": [2.94, 4.55, 5.93]}}, {"charge": "−1", "unpaired_electrons": 3, "carriers": "on or beside the defect", "formation_energy_in_r2scan_ev": 6.75, "correction_included_in_hse06_ev": 0.15, "bonds_of_the_added_Cr": "O at 2.02, O at 2.04, O at 2.06, O at 2.07, Mg at 2.96 Å", "atoms_with_most_spin": [{"atom": "Cr105", "spin": 3.3}, {"atom": "Mg38", "spin": -0.17, "from_the_added_atom_angstrom": 3.0, "bonds": "O at 1.97, O at 2.04, O at 2.07, O at 2.10, Cr at 2.96 Å"}], "other_minima": [{"uncorrected_energy_over_this_in_hse06_ev": 0.18, "unpaired_electrons": 5}], "unpaired_electrons_tried_in_either_method": [1, 3, 5], "starts": {"HSE06": 2, "r²SCAN": 13}, "largest_force_ev_per_angstrom": 0.022, "relaxed_positions_of_atoms_that_moved_over_0.15_angstrom": {"Al1": [-0.11, 4.54, 5.72], "Al7": [8.78, 0.09, 7.89], "Al11": [5.67, 2.73, 5.29], "Al12": [2.7, 1.84, 7.3], "Al17": [0.24, 1.93, 6.75], "Al18": [4.08, 7.03, 6.87], "Al26": [3.56, 9.82, 5.83], "Al30": [5.46, 1.07, 7.35], "Mg38": [1.86, 7.31, 4.9], "Mg41": [3.07, 2.1, 4.37], "O45": [5.9, 1.65, 3.96], "O46": [10.31, 7.01, 3.77], "O54": [5.11, 9.94, 6.69], "O60": [7.47, 9.54, 7.55], "O69": [-0.24, 9.73, 8.93], "O71": [3.44, 2.68, 2.46], "O72": [0.97, 8.63, 6.06], "O79": [7.44, 6.53, 3.95], "O81": [6.69, 1.98, 6.64], "O83": [1.29, 4.6, 4.65], "O87": [3.61, 8.11, 5.59], "O95": [4.25, 1.95, 6.38], "O96": [6.69, 4.21, 5.26], "O98": [3.08, 0.12, 4.48], "O101": [1.7, 2.14, 5.86], "O103": [8.52, 8.63, 5.24], "Cr105": [2.86, 4.72, 5.92]}}]}